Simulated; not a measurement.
{"formula": "ErTaO4", "space_group": "P2/c", "property": "lattice thermal conductivity", "of": {"temperature_K": 300}, "method": {"name": "the phonons' Boltzmann equation with three-phonon, four-phonon and isotope scattering, and wave-like tunnelling between branches, on forces from r²SCAN", "program": "Our DFT code, phono3py 4.13 and FourPhonon 1.3, with our own scripts for the force constants", "known_error": "In our test of r²SCAN near 300 K on 44 crystals that are bonded in three dimensions, it lay typically 13% above single crystals' measured values and 50% above polycrystals', and one in ten was off by a factor of 2."}, "notes": ["The crystal is taken as perfectly ordered, and any mixing of its elements on one kind of site, as in a solid solution, would usually lower the conductivity, and greatly if their masses differ widely.", "The conductivity is a mean over directions, for the perfect lattice as it is at 0 K, whether or not that survives to this temperature.", "The force constants were fitted to the forces in 118 randomly displaced supercells, with Born charges found by perturbation theory in our DFT code with r²SCAN.", "The strongest bonds set the cubic forces' share, which says little of a loosely held atom.", "The carriers' medians are weighted by the heat that each mode carries, and that of the free path needn't be the product of the other two. These medians follow whichever modes still carry the heat, so more scattering can raise them.", "Branches are counted from the lowest at each wavevector.", "The phonons' mesh has 729 wavevectors, and a listed mode's share of the heat is that of all its equivalent wavevectors together. The modes nearest Γ also stand for the longer waves that the mesh misses, so their shares, and those of the lowest frequencies, depend on the mesh.", "Tunnelling between branches is in the conductivity, and is left out of the shares of the heat and of the medians.", "The 4f levels of Er, which scatter phonons and hold heat in a real crystal, are left out.", "Wavevectors q are in the reciprocal axes of the conventional cell.", "Our tests of these vibrations against measurement had no crystal with a partly filled 4f shell in the core.", "The values leave out spin–orbit coupling.", "The remaining notes are on the crystal's structure and ground state.", "Er is calculated as trivalent, with its 4f electrons held in the core, so their moment and levels are left out. Its PAW file is pslibrary's, regenerated with an added f projector that was set by agreement with VASP.", "The gap in r²SCAN is usually too narrow, but the 4f levels that are left out, above all Pr's and Tb's, can really lie inside a wide gap, and make the real one narrower still.", "The ground state's values with spin–orbit coupling are our DFT code's without it, plus the changes that VASP finds in r²SCAN, since our DFT code can't add it with our PAW files that hold 4f electrons in the core."], "values": {"conductivity_W_per_m_K": 6.5, "conductivity_by_axis_W_per_m_K": {"a": 7.4, "b": 4.4, "c": 7.4}, "principal_conductivities_W_per_m_K": [4.4, 6.7, 8.3], "isotopically_pure_conductivity_W_per_m_K": 6.5, "conductivity_in_100_nm_grains_W_per_m_K": 4.6, "conductivity_by_axis_within_one_100_nm_grain_W_per_m_K": {"a": 5.0, "b": 3.4, "c": 5.2}, "frequency_below_which_heat_is_carried_in_100_nm_grains_cm-1": {"50%": 86, "90%": 368}, "percent_of_heat_by_the_lowest_three_branches_in_100_nm_grains": 59, "lattice_thermal_diffusivity_mm2_per_s": 2.5, "isochoric_heat_capacity_MJ_per_m3_K": 2.62, "heat_carriers": {"median_free_path_nm": 24, "median_speed_km_per_s": 2.7, "median_lifetime_ps": 8.7, "percent_of_heat_capacity_that_carries_half_the_heat": 1.4}, "frequency_below_which_heat_is_carried_cm-1": {"50%": 66, "90%": 298}, "percent_of_heat_by_frequency_cm-1": {"0 to 50": 36, "50 to 100": 34, "100 to 150": 12, "150 to 200": 4, "200 to 250": 2, "250 to 300": 2, "300 to 350": 2, "350 to 400": 2, "400 to 450": 1, "over 450": 5}, "percent_of_heat_by_branch": {"1": 18, "2": 29, "3": 24, "4": 2, "5": 2, "6": 3, "7 to 36": 22}, "modes_that_carry_the_most_heat": [{"branch": 3, "at": "q = (1/9, 0, 0)", "equivalent_wavevectors": 2, "frequency_cm-1": 44, "speed_km_per_s": 5.9, "lifetime_ps": 60, "percent_of_heat": 5.2}, {"branch": 3, "at": "q = (0, 0, 1/9)", "equivalent_wavevectors": 2, "frequency_cm-1": 42, "speed_km_per_s": 5.8, "lifetime_ps": 57, "percent_of_heat": 4.6}, {"branch": 2, "at": "q = (1/9, 0, 1/9)", "equivalent_wavevectors": 2, "frequency_cm-1": 35, "speed_km_per_s": 3.1, "lifetime_ps": 97, "percent_of_heat": 1.8}, {"branch": 2, "at": "q = (1/9, 0, −1/9)", "equivalent_wavevectors": 2, "frequency_cm-1": 31, "speed_km_per_s": 3.0, "lifetime_ps": 80, "percent_of_heat": 1.6}, {"branch": 3, "at": "q = (0, 1/9, 1/9)", "equivalent_wavevectors": 4, "frequency_cm-1": 50, "speed_km_per_s": 5.1, "lifetime_ps": 13, "percent_of_heat": 1.4}, {"branch": 2, "at": "q = (0, 0, 1/9)", "equivalent_wavevectors": 2, "frequency_cm-1": 19, "speed_km_per_s": 2.7, "lifetime_ps": 76, "percent_of_heat": 1.3}, {"branch": 2, "at": "q = (0, 1/9, 0)", "equivalent_wavevectors": 2, "frequency_cm-1": 21, "speed_km_per_s": 2.9, "lifetime_ps": 66, "percent_of_heat": 1.3}, {"branch": 3, "at": "q = (1/9, 1/9, 0)", "equivalent_wavevectors": 4, "frequency_cm-1": 52, "speed_km_per_s": 5.1, "lifetime_ps": 12, "percent_of_heat": 1.3}], "heat_capacity_weighted_anharmonic_linewidth_percent_of_frequency": 2.0, "cubic_forces_at_classical_thermal_displacements_percent_of_harmonic": 14, "four_phonon_percent_of_heat_carrying_phonons_scattering": 5, "tunnelling_percent_of_conductivity": 5}, "structure": {"cell": {"a": 5.077, "b": 5.405, "c": 5.265, "beta": 96.34}, "sites": [["Er", "2e", 0, 0.2344, 0.25], ["Ta", "2f", 0.5, 0.6978, 0.25], ["O", "4g", 0.2495, 0.0802, 0.596], ["O", "4g", 0.2655, 0.4375, 0.9913]], "relaxed_in": "r²SCAN", "starting_structure": "a calculated one from the Materials Project"}, "ground_state": {"method": "r²SCAN", "program": "our DFT code", "energy_above_hull_meV_per_atom": 0, "magnetic_order_without_4f_moments": "none"}, "notes_on_the_results": {"notes": ["The direction of the lowest principal value lies along b.", "The conductivity would be 5% higher without four-phonon scattering, and unchanged in the relaxation-time approximation.", "Our own correction for the longest sound waves, which phono3py's mesh samples poorly, gives 13% of the conductivity.", "The grains' walls are taken to scatter every phonon. The conductivity in grains includes 0.32 W/(m K) of tunnelling, which was calculated again with the walls' scattering added to the modes' widths. The values by axis within one grain include tunnelling.", "Tunnelling isn't calculated again for the mean values without four-phonon scattering and with one isotope of each element, but is held at 0.32 W/(m K).", "By the fitted force constants, the lowest optical mode at Γ is 106 cm⁻¹, moving the atoms mostly along b, with 50% of its kinetic energy on Er, 38% on Ta and 12% on O; and the lowest mode of the waves that double the cell, at q = (0, 1/2, 0), is 64 cm⁻¹, with 51% of its kinetic energy on Er and 41% on Ta. A mode can be low because its atoms are heavy, so these shares needn't show which atom is held most loosely.", "A separate calculation of its harmonic spectrum, by frozen waves, found no imaginary mode at its own wavevectors."]}, "run_times": {"this_property": ["Drawing of randomly displaced supercells: 1 s on 4 vCPUs (Intel Xeon).", "Our DFT code, r²SCAN single point, 32 runs: from 9 s (60 atoms, 2×2×2 k-mesh) to 15 s (60 atoms, 9 k-points) on 16 vCPUs (AMD EPYC), summing to 6.5 min.", "Our DFT code, r²SCAN single point, 90 runs: from 11 s (36 atoms, 6 k-points) to 35 s (60 atoms, 6 k-points) on 4 vCPUs (AMD EPYC), summing to 30 min.", "Our DFT code, r²SCAN DFPT permittivity and Born charges with their ground state (12 atoms, 72 k-points, 288-point k-mesh for the field's response in a reduced basis, 8×8×8 k-mesh for the sum of the electric susceptibility): 82 s on 16 vCPUs (AMD EPYC).", "phono3py and FourPhonon, phonon Boltzmann transport with three-phonon scattering and randomly sampled four-phonon processes, after a fit of force constants to given forces (12 atoms, 729 three-phonon q-points): 6.2 min on 16 vCPUs (Intel Xeon).", "Together these used 5.8 vCPU-hours."]}}